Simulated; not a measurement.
{"formula": "K2Hf2O5", "space_group": "Pnna", "property": "elastic stiffness", "method": {"name": "r²SCAN, from the stresses under strains of about 1% with the atoms relaxed, at 0 K", "program": "dft", "known_error": "In our tests of r²SCAN on semiconductors and insulators without moments, the bulk modulus was typically 6% from the measured one (167 crystals), and the shear modulus 4%, mostly too high (57)."}, "notes": ["The constants are the independent ones, in Voigt's notation, with x along a and y in the plane of a and b.", "The first three moduli are a polycrystal's, as Hill's means of Reuss's and Voigt's bounds, and they give the sound speeds and the Debye temperature. The hydrostatic bulk modulus is a single crystal's, in the limit of zero pressure. The minimum conductivity is Cahill's estimate of what vibrations alone would carry in the same solid fully disordered, at high temperature, and isn't the crystal's.", "An elastically stable crystal can still have unstable vibrations.", "The values leave out spin–orbit coupling.", "The remaining notes are on the crystal's structure and ground state.", "The gap in r²SCAN is typically 20 to 30% too narrow, by our tests."], "values": {"bulk_modulus_GPa": 95.8, "shear_modulus_GPa": 47.4, "young_modulus_GPa": 122, "poisson_ratio": 0.29, "elastically_stable": true, "elastic_constants_GPa": {"C11": 200, "C12": 88.0, "C13": 45.1, "C22": 187, "C23": 68.6, "C33": 116, "C44": 62.2, "C55": 39.1, "C66": 42.7}, "density_g_per_cm3": 6.33, "hydrostatic_bulk_modulus_GPa": 90.9, "bulk_modulus_bounds_GPa": [90.9, 101], "shear_modulus_bounds_GPa": [46.0, 48.8], "universal_anisotropy_index": 0.42, "bulk_over_shear_modulus": 2.02, "young_moduli_along_x_y_z_GPa": [156, 126, 89.6], "linear_compressibilities_along_x_y_z_per_TPa": [2.81, 1.61, 6.59], "longitudinal_sound_speed_km_per_s": 5.01, "transverse_sound_speed_km_per_s": 2.74, "mean_sound_speed_km_per_s": 3.05, "debye_temperature_K": 368, "minimum_lattice_thermal_conductivity_W_per_m_K": 0.96}, "structure": {"cell": {"a": 5.812, "b": 10.7, "c": 8.692}, "sites": [["K", "8e", 0.0678, 0.1668, 0.0751], ["Hf", "8e", 0.0324, 0.0763, 0.6598], ["O", "4c", 0.25, 0, 0.2456], ["O", "4c", 0.25, 0, 0.8245], ["O", "4d", 0.4932, 0.25, 0.25], ["O", "8e", 0.1276, 0.6066, 0.9493]], "relaxed_in": "r²SCAN", "starting_structure": "a calculated one from the Materials Project"}, "ground_state": {"method": "r²SCAN", "program": "dft", "energy_above_hull_meV_per_atom": 5, "magnetic_order": "none"}, "run_times": {"this_property": ["r²SCAN relaxation in a fixed cell for the elastic constants, 3 runs (36 atoms, 54 k-points, 5 steps): 44 to 78 s each on 16 vCPUs, summing to 2.8 min.", "r²SCAN relaxation in a fixed cell for the elastic constants, 3 runs (36 atoms, 54 k-points): from 1.9 min (3 steps) to 3.4 min (5 steps) on 4 vCPUs (Intel Xeon), summing to 7.7 min.", "r²SCAN relaxation in a fixed cell for the elastic constants (36 atoms, 54 k-points, 5 steps): 4 s on one H100 GPU.", "Together these used 75 vCPU-minutes and 4 s of an H100."]}}